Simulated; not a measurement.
{"formula": "La3Pt2Ga4", "space_group": "C2/m", "property": "Bader charges", "method": {"name": "r²SCAN, with Bader's analysis of the density", "program": "our DFT code", "known_error": "In our tests on over 100 crystals, our DFT code's and VASP's mean charges of an element differed by 0.01 e in the median, and by about 0.3 e at most, in perchlorates, where our DFT code's match a calculation with all the electrons."}, "notes": ["Sites are numbered by element in the order of the structure's list, and are given only where an element's atoms differ by 0.05 e or more.", "A Bader charge is not an oxidation state: in a salt it's usually smaller, and in an alloy it also counts how the atoms share the space.", "Our own script averages the atoms' charges, and gives any maximum of the density on a bond between two like atoms of a non-metal or metalloid to those atoms.", "Electrons between the atoms, as in an electride, count as an atom's unless the density has a maximum there.", "The values leave out spin–orbit coupling."], "structure": {"cell": {"a": 11.264, "b": 4.432, "c": 8.72, "beta": 110.53}, "sites": [["La", "2a", 0, 0, 0], ["La", "4i", 0.321, 0, 0.3571], ["Pt", "4i", 0.3961, 0, 0.7294], ["Ga", "4i", 0.0196, 0, 0.3568], ["Ga", "4i", 0.2547, 0, 0.9158]], "relaxed_in": "r²SCAN", "starting_structure": "a calculated one from the Alexandria database"}, "values": {"mean_charges_e": {"La": 1.52, "Pt": -1.51, "Ga": -0.39}, "charges_of_unlike_sites_e": {"Ga1": -0.33, "Ga2": -0.44}, "mean_basin_volumes_Å3": {"La": 21.7, "Pt": 27.8, "Ga": 20.8}}, "ground_state": {"method": "r²SCAN", "program": "our DFT code", "energy_above_hull_meV_per_atom": 12, "magnetic_order": "none"}, "run_times": {"this_property": ["Our DFT code, r²SCAN single point with Bader charges (9 atoms, 480 k-points): 13 s on 16 vCPUs (AMD EPYC)."]}}